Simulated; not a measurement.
{"material": "amorphous Ta₀.₉Ga₀.₁O₂.₄ on GaN", "family": "amorphous insulators on GaN and silicon carbide", "design": {"channel": "GaN", "host": "Ta", "guest": "Ga", "share": 0.1, "nitrogen": 0}, "what": "one periodic stack of amorphous Ta₀.₉Ga₀.₁O₂.₄ and GaN(0001), with two interfaces", "formula": "Ga123Ta27H18N120O81", "method": "Quenched from the melt with the learned potential PET-MAD, and partly relaxed in r²SCAN with the channel's inner planes held. The barriers use this stack's line-up, HSE06 edges for the channel, and dielectric-dependent PBE0 edges for the vibrating glass. The channel is two mirrored halves, whose backs are capped with hydrogen and face each other across a gap.", "check_against_measurements": {"summary": "Barriers for holes were compared with 18 photoemission values from three groups, mostly of simple oxides on GaN. A change of insulator within one group's values was 0.63 eV off, against 1.03 eV for predicting no change, but among the metal oxides alone it was hardly better than predicting no change. Barriers for electrons failed the same check (1.6 eV off, no better than no change), and oxynitrides, the interface's own dipole and the other properties are unchecked.", "properties": {"barrier for holes": {"bar": "missed, with an error in a change of 0.63 eV, where 0.5 was allowed and predicting no change gives 1.03", "least_change_taken_as_resolved": "0.65 eV"}}, "failed": {"barrier for electrons": "an error in a change of 1.63 eV, against a bar of 0.50 and 1.60 for predicting no change"}}, "known_limit": "Against 12 measured cases on GaN and SiC, ten of this method's conduction edges were within about 0.8 eV, as often high as low. MgO's was about 3 eV too low, and that of an oxide of Al and Ti 1.5 eV too high. So a change in the barrier for electrons between insulators was no better than predicting none.", "caveats": ["By our own rule, a cell is partly crystallised if its cations' strongest Bragg peak is over half a perfect crystal's. Glassy ones have 0.15 to 0.4 of it, and some lie between.", "The hybrid's gaps of these glasses can miss those of real films by about 2 eV either way. Silica's is 9.9 eV against a measured 8.9 (Afanas'ev and Stesmans, 2000), and MgO's barriers on GaN are 2.3 eV for holes and 0.1 for electrons, against a measured 1.2 and 2.8 (Supardan and colleagues, 2019)."], "against_photoemission": "This very pair wasn't compared. In the check's Ta₂O₅ on GaN, the insulator's conduction edge over the channel's valence edge is 0.78 eV above one group's measured value, and the barrier for holes is 0.44 eV above one group's measured value. This design may miss by another amount.", "quench_ps": 13.8, "partly_crystallised": false, "strongest_bragg_peak_of_the_cations": 0.291, "barriers_ev": {"electrons": 1.123, "holes": 1.38}, "r2scan_gap_at_one_k_point_ev": 2.414, "largest_force_left_ev_angstrom": 0.077, "structure_from_learned_potential": {"lattice_angstrom": [[9.567, 5.524, 0.0], [-9.567, 5.524, 0.0], [0.0, 0.0, 46.708]], "sites_fractional": [["Ga", 0.0028, 0.5071, 0.6015], ["Ga", 0.1708, 0.8369, 0.5998], ["Ga", 0.0027, 0.003, 0.6001], ["Ga", 0.1686, 0.3449, 0.6003], ["Ga", 0.3347, 0.6709, 0.5999], ["Ga", 0.3326, 0.1703, 0.601], ["Ga", 0.4996, 0.5035, 0.5991], ["Ga", 0.6687, 0.8398, 0.6007], ["Ga", 0.5022, 0.006, 0.6007], ["Ga", 0.6636, 0.3349, 0.5996], ["Ga", 0.8285, 0.6661, 0.6022], ["Ga", 0.833, 0.171, 0.6005], ["N", 0.1679, 0.67, 0.5862], ["N", 0.3359, 0.0057, 0.5865], ["N", 0.168, 0.1751, 0.5877], ["N", 0.3368, 0.5071, 0.5858], ["N", 0.5023, 0.8394, 0.587], ["N", 0.4972, 0.3355, 0.5861], ["N", 0.6682, 0.673, 0.5872], ["N", 0.8372, 0.005, 0.5872], ["N", 0.6666, 0.1701, 0.5864], ["N", 0.8326, 0.5018, 0.5877], ["N", 0.9986, 0.8313, 0.5877], ["N", 0.9977, 0.3378, 0.5872], ["Ga", 0.1667, 0.6668, 0.5449], ["Ga", 0.3341, 0.0009, 0.545], ["Ga", 0.1673, 0.1682, 0.5455], ["Ga", 0.3339, 0.5011, 0.5447], ["Ga", 0.5003, 0.8342, 0.5453], ["Ga", 0.4993, 0.3331, 0.5448], ["Ga", 0.6675, 0.6679, 0.5453], ["Ga", 0.8339, 0.0007, 0.5453], ["Ga", 0.6665, 0.1668, 0.545], ["Ga", 0.8337, 0.5004, 0.5456], ["Ga", 0.9995, 0.8323, 0.5456], ["Ga", 0.9994, 0.334, 0.5454], ["N", 0.0, 0.5, 0.5314], ["N", 0.1667, 0.8333, 0.5314], ["N", 0.0, 0.0, 0.5314], ["N", 0.1667, 0.3333, 0.5314], ["N", 0.3333, 0.6667, 0.5314], ["N", 0.3333, 0.1667, 0.5314], ["N", 0.5, 0.5, 0.5314], ["N", 0.6667, 0.8333, 0.5314], ["N", 0.5, 0.0, 0.5314], ["N", 0.6667, 0.3333, 0.5314], ["N", 0.8333, 0.6667, 0.5314], ["N", 0.8333, 0.1667, 0.5314], ["Ga", 0.0, 0.5, 0.4895], ["Ga", 0.1667, 0.8333, 0.4895], ["Ga", 0.0, 0.0, 0.4895], ["Ga", 0.1667, 0.3333, 0.4895], ["Ga", 0.3333, 0.6667, 0.4895], ["Ga", 0.3333, 0.1667, 0.4895], ["Ga", 0.5, 0.5, 0.4895], ["Ga", 0.6667, 0.8333, 0.4895], ["Ga", 0.5, 0.0, 0.4895], ["Ga", 0.6667, 0.3333, 0.4895], ["Ga", 0.8333, 0.6667, 0.4895], ["Ga", 0.8333, 0.1667, 0.4895], ["N", 0.1667, 0.6667, 0.4758], ["N", 0.3333, 1.0, 0.4758], ["N", 0.1667, 0.1667, 0.4758], ["N", 0.3333, 0.5, 0.4758], ["N", 0.5, 0.8333, 0.4758], ["N", 0.5, 0.3333, 0.4758], ["N", 0.6667, 0.6667, 0.4758], ["N", 0.8333, 1.0, 0.4758], ["N", 0.6667, 0.1667, 0.4758], ["N", 0.8333, 0.5, 0.4758], ["N", 0.0, 0.8333, 0.4758], ["N", 1.0, 0.3333, 0.4758], ["Ga", 0.1667, 0.6667, 0.4339], ["Ga", 0.3333, 1.0, 0.4339], ["Ga", 0.1667, 0.1667, 0.4339], ["Ga", 0.3333, 0.5, 0.4339], ["Ga", 0.5, 0.8333, 0.4339], ["Ga", 0.5, 0.3333, 0.4339], ["Ga", 0.6667, 0.6667, 0.4339], ["Ga", 0.8333, 1.0, 0.4339], ["Ga", 0.6667, 0.1667, 0.4339], ["Ga", 0.8333, 0.5, 0.4339], ["Ga", 0.0, 0.8333, 0.4339], ["Ga", 1.0, 0.3333, 0.4339], ["N", 0.0, 0.5, 0.4202], ["N", 0.1667, 0.8333, 0.4202], ["N", 0.0, 0.0, 0.4202], ["N", 0.1667, 0.3333, 0.4202], ["N", 0.3333, 0.6667, 0.4202], ["N", 0.3333, 0.1667, 0.4202], ["N", 0.5, 0.5, 0.4202], ["N", 0.6667, 0.8333, 0.4202], ["N", 0.5, 0.0, 0.4202], ["N", 0.6667, 0.3333, 0.4202], ["N", 0.8333, 0.6667, 0.4202], ["N", 0.8333, 0.1667, 0.4202], ["Ga", 0.0, 0.5, 0.3783], ["Ga", 0.1667, 0.8333, 0.3783], ["Ga", 0.0, 0.0, 0.3783], ["Ga", 0.1667, 0.3333, 0.3783], ["Ga", 0.3333, 0.6667, 0.3783], ["Ga", 0.3333, 0.1667, 0.3783], ["Ga", 0.5, 0.5, 0.3783], ["Ga", 0.6667, 0.8333, 0.3783], ["Ga", 0.5, 0.0, 0.3783], ["Ga", 0.6667, 0.3333, 0.3783], ["Ga", 0.8333, 0.6667, 0.3783], ["Ga", 0.8333, 0.1667, 0.3783], ["N", 0.1667, 0.6667, 0.3646], ["N", 0.3333, 1.0, 0.3646], ["N", 0.1667, 0.1667, 0.3646], ["N", 0.3333, 0.5, 0.3646], ["N", 0.5, 0.8333, 0.3646], ["N", 0.5, 0.3333, 0.3646], ["N", 0.6667, 0.6667, 0.3646], ["N", 0.8333, 1.0, 0.3646], ["N", 0.6667, 0.1667, 0.3646], ["N", 0.8333, 0.5, 0.3646], ["N", 0.0, 0.8333, 0.3646], ["N", 1.0, 0.3333, 0.3646], ["H", 0.3333, 1.0, 0.3427], ["H", 0.1667, 0.1667, 0.3427], ["H", 0.3333, 0.5, 0.3427], ["H", 0.5, 0.8333, 0.3427], ["H", 0.6667, 0.6667, 0.3427], ["H", 0.6667, 0.1667, 0.3427], ["H", 0.8333, 0.5, 0.3427], ["H", 0.0, 0.8333, 0.3427], ["H", 1.0, 0.3333, 0.3427], ["Ga", 0.0007, 0.4952, 0.0002], ["Ga", 0.165, 0.8288, 0.002], ["Ga", 0.9975, 0.9983, 0.0006], ["Ga", 0.1649, 0.3282, 0.9983], ["Ga", 0.3309, 0.6607, 0.0003], ["Ga", 0.332, 0.1644, 0.9995], ["Ga", 0.4973, 0.4948, 0.0012], ["Ga", 0.6636, 0.8291, 0.9999], ["Ga", 0.5011, 1.0, 0.9981], ["Ga", 0.6701, 0.3329, 0.0], ["Ga", 0.8331, 0.6646, 0.0019], ["Ga", 0.8311, 0.1607, 0.002], ["N", 0.1652, 0.6616, 0.0143], ["N", 0.3334, 0.9981, 0.0128], ["N", 0.1661, 0.1648, 0.0139], ["N", 0.3306, 0.4939, 0.0138], ["N", 0.4968, 0.8309, 0.0125], ["N", 0.5009, 0.3288, 0.0131], ["N", 0.6642, 0.6632, 0.0147], ["N", 0.8294, 0.994, 0.0141], ["N", 0.6651, 0.1641, 0.0141], ["N", 0.8365, 0.4994, 0.0141], ["N", 0.9993, 0.8328, 0.0141], ["N", 0.9999, 0.3283, 0.014], ["Ga", 0.1664, 0.6655, 0.0558], ["Ga", 0.3342, 0.0004, 0.0551], ["Ga", 0.1669, 0.1672, 0.0553], ["Ga", 0.3326, 0.4988, 0.0555], ["Ga", 0.4996, 0.8334, 0.0549], ["Ga", 0.5003, 0.3326, 0.0553], ["Ga", 0.6662, 0.6665, 0.0559], ["Ga", 0.8328, 0.9989, 0.0558], ["Ga", 0.666, 0.1662, 0.0555], ["Ga", 0.834, 0.4997, 0.0557], ["Ga", 0.9999, 0.8336, 0.0559], ["Ga", 0.0008, 0.3329, 0.0555], ["N", 0.0, 0.5, 0.0693], ["N", 0.1667, 0.8333, 0.0693], ["N", 0.0, 0.0, 0.0693], ["N", 0.1667, 0.3333, 0.0693], ["N", 0.3333, 0.6667, 0.0693], ["N", 0.3333, 0.1667, 0.0693], ["N", 0.5, 0.5, 0.0693], ["N", 0.6667, 0.8333, 0.0693], ["N", 0.5, 0.0, 0.0693], ["N", 0.6667, 0.3333, 0.0693], ["N", 0.8333, 0.6667, 0.0693], ["N", 0.8333, 0.1667, 0.0693], ["Ga", 0.0, 0.5, 0.1112], ["Ga", 0.1667, 0.8333, 0.1112], ["Ga", 0.0, 0.0, 0.1112], ["Ga", 0.1667, 0.3333, 0.1112], ["Ga", 0.3333, 0.6667, 0.1112], ["Ga", 0.3333, 0.1667, 0.1112], ["Ga", 0.5, 0.5, 0.1112], ["Ga", 0.6667, 0.8333, 0.1112], ["Ga", 0.5, 0.0, 0.1112], ["Ga", 0.6667, 0.3333, 0.1112], ["Ga", 0.8333, 0.6667, 0.1112], ["Ga", 0.8333, 0.1667, 0.1112], ["N", 0.1667, 0.6667, 0.1249], ["N", 0.3333, 1.0, 0.1249], ["N", 0.1667, 0.1667, 0.1249], ["N", 0.3333, 0.5, 0.1249], ["N", 0.5, 0.8333, 0.1249], ["N", 0.5, 0.3333, 0.1249], ["N", 0.6667, 0.6667, 0.1249], ["N", 0.8333, 1.0, 0.1249], ["N", 0.6667, 0.1667, 0.1249], ["N", 0.8333, 0.5, 0.1249], ["N", 0.0, 0.8333, 0.1249], ["N", 1.0, 0.3333, 0.1249], ["Ga", 0.1667, 0.6667, 0.1668], ["Ga", 0.3333, 1.0, 0.1668], ["Ga", 0.1667, 0.1667, 0.1668], ["Ga", 0.3333, 0.5, 0.1668], ["Ga", 0.5, 0.8333, 0.1668], ["Ga", 0.5, 0.3333, 0.1668], ["Ga", 0.6667, 0.6667, 0.1668], ["Ga", 0.8333, 1.0, 0.1668], ["Ga", 0.6667, 0.1667, 0.1668], ["Ga", 0.8333, 0.5, 0.1668], ["Ga", 0.0, 0.8333, 0.1668], ["Ga", 1.0, 0.3333, 0.1668], ["N", 0.0, 0.5, 0.1805], ["N", 0.1667, 0.8333, 0.1805], ["N", 0.0, 0.0, 0.1805], ["N", 0.1667, 0.3333, 0.1805], ["N", 0.3333, 0.6667, 0.1805], ["N", 0.3333, 0.1667, 0.1805], ["N", 0.5, 0.5, 0.1805], ["N", 0.6667, 0.8333, 0.1805], ["N", 0.5, 0.0, 0.1805], ["N", 0.6667, 0.3333, 0.1805], ["N", 0.8333, 0.6667, 0.1805], ["N", 0.8333, 0.1667, 0.1805], ["Ga", 0.0, 0.5, 0.2224], ["Ga", 0.1667, 0.8333, 0.2224], ["Ga", 0.0, 0.0, 0.2224], ["Ga", 0.1667, 0.3333, 0.2224], ["Ga", 0.3333, 0.6667, 0.2224], ["Ga", 0.3333, 0.1667, 0.2224], ["Ga", 0.5, 0.5, 0.2224], ["Ga", 0.6667, 0.8333, 0.2224], ["Ga", 0.5, 0.0, 0.2224], ["Ga", 0.6667, 0.3333, 0.2224], ["Ga", 0.8333, 0.6667, 0.2224], ["Ga", 0.8333, 0.1667, 0.2224], ["N", 0.1667, 0.6667, 0.2361], ["N", 0.3333, 1.0, 0.2361], ["N", 0.1667, 0.1667, 0.2361], ["N", 0.3333, 0.5, 0.2361], ["N", 0.5, 0.8333, 0.2361], ["N", 0.5, 0.3333, 0.2361], ["N", 0.6667, 0.6667, 0.2361], ["N", 0.8333, 1.0, 0.2361], ["N", 0.6667, 0.1667, 0.2361], ["N", 0.8333, 0.5, 0.2361], ["N", 0.0, 0.8333, 0.2361], ["N", 1.0, 0.3333, 0.2361], ["H", 0.3333, 1.0, 0.258], ["H", 0.1667, 0.1667, 0.258], ["H", 0.3333, 0.5, 0.258], ["H", 0.5, 0.8333, 0.258], ["H", 0.6667, 0.6667, 0.258], ["H", 0.6667, 0.1667, 0.258], ["H", 0.8333, 0.5, 0.258], ["H", 0.0, 0.8333, 0.258], ["H", 1.0, 0.3333, 0.258], ["Ta", 0.248, 0.6719, 0.7763], ["O", 0.7984, 0.6291, 0.6417], ["O", 0.8855, 0.2483, 0.7245], ["O", 0.1068, 0.0735, 0.6953], ["O", 0.1281, 0.3441, 0.8558], ["Ta", 0.811, 0.3469, 0.7072], ["Ta", 0.6611, 0.6531, 0.9449], ["O", 0.6925, 0.2169, 0.9099], ["O", 0.4762, 0.0921, 0.8816], ["O", 0.3234, 0.5626, 0.691], ["O", 0.8135, 0.6614, 0.9626], ["O", 0.6883, 0.3352, 0.7907], ["Ta", 0.2978, 0.3712, 0.8779], ["O", 0.9848, 0.338, 0.9123], ["O", 0.3598, 0.7456, 0.7422], ["O", 0.4924, 0.0622, 0.7671], ["Ta", 0.008, 0.162, 0.7101], ["O", 0.7061, 0.4381, 0.8726], ["O", 0.7281, 0.0408, 0.78], ["O", 0.7956, 0.4297, 0.7411], ["O", 0.074, 0.5407, 0.76], ["O", 0.6175, 0.8425, 0.7368], ["O", 0.3353, 0.7029, 0.6387], ["O", 0.0009, 0.4583, 0.9605], ["O", 0.1518, 0.0608, 0.8591], ["Ta", 0.1391, 0.9723, 0.6661], ["O", 0.178, 0.6163, 0.8199], ["O", 0.6573, 0.8056, 0.9606], ["O", 0.7159, 0.3475, 0.9616], ["O", 0.9301, 0.3087, 0.7915], ["O", 0.1813, 0.4187, 0.6359], ["Ta", 0.5192, 0.0111, 0.9189], ["Ta", 0.3329, 0.0812, 0.852], ["Ta", 0.6911, 0.0109, 0.664], ["O", 0.2982, 0.6184, 0.9619], ["Ta", 0.6598, 0.2535, 0.8685], ["O", 0.5472, 0.1877, 0.8336], ["Ta", 0.8266, 0.6367, 0.8807], ["O", 0.4542, 0.8006, 0.7936], ["O", 0.141, 0.2413, 0.788], ["Ga", 0.9621, 0.2493, 0.8775], ["O", 0.3364, 0.0076, 0.6829], ["Ga", 0.9416, 0.6146, 0.666], ["O", 0.6734, 0.6226, 0.9057], ["O", 0.1888, 0.2962, 0.7325], ["Ga", 0.2359, 0.4943, 0.8283], ["O", 0.3122, 0.1693, 0.9601], ["O", 0.9136, 0.0679, 0.8745], ["Ta", 0.9616, 0.9705, 0.8487], ["Ta", 0.8857, 0.444, 0.7773], ["Ta", 0.4916, 0.1867, 0.6649], ["O", 0.1444, 0.9692, 0.918], ["Ta", 0.1428, 0.7905, 0.9248], ["O", 0.6543, 0.186, 0.6875], ["Ta", 0.9378, 0.1433, 0.7837], ["O", 0.3196, 0.4951, 0.9085], ["O", 0.7739, 0.4941, 0.686], ["O", 0.6064, 0.6446, 0.6927], ["O", 0.2836, 0.5083, 0.7881], ["Ta", 0.835, 0.3035, 0.9416], ["O", 0.1415, 0.6177, 0.916], ["Ta", 0.1832, 0.4907, 0.9352], ["O", 0.5107, 0.5013, 0.9615], ["Ta", 0.088, 0.747, 0.8237], ["O", 0.5102, 0.5074, 0.6381], ["Ta", 0.1547, 0.4978, 0.6687], ["O", 0.1454, 0.7974, 0.9634], ["O", 0.9099, 0.0344, 0.8161], ["O", 0.5014, 0.3379, 0.6853], ["O", 0.4359, 0.5386, 0.7426], ["O", 0.3296, 0.1503, 0.641], ["O", 0.6033, 0.9219, 0.9085], ["O", 0.9678, 0.6448, 0.8556], ["O", 0.8241, 0.16, 0.962], ["O", 0.8045, 0.1591, 0.6395], ["O", 0.5079, 0.8645, 0.6859], ["O", 0.5129, 0.0191, 0.6418], ["O", 0.5149, 0.0191, 0.9591], ["O", 0.3821, 0.5058, 0.8481], ["O", 0.8306, 0.7907, 0.8627], ["O", 0.6208, 0.3158, 0.6383], ["O", 0.0792, 0.3131, 0.6843], ["O", 0.0166, 0.7949, 0.6793], ["Ta", 0.1557, 0.1235, 0.938], ["O", 0.9524, 0.0743, 0.7482], ["O", 0.0026, 0.0226, 0.9615], ["Ta", 0.6267, 0.5223, 0.6679], ["O", 0.394, 0.2745, 0.8705], ["O", 0.9821, 0.4713, 0.6904], ["O", 0.3243, 0.1155, 0.8127], ["O", 0.948, 0.6937, 0.9109], ["O", 0.8202, 0.2579, 0.8577], ["Ta", 0.3399, 0.8353, 0.6651], ["Ta", 0.4992, 0.2012, 0.791], ["O", 0.033, 0.9949, 0.6384], ["O", 0.025, 0.5454, 0.6406], ["O", 0.8329, 0.0367, 0.6897], ["Ta", 0.4766, 0.6775, 0.7156], ["O", 0.0165, 0.8646, 0.8205], ["O", 0.1977, 0.6959, 0.6849], ["O", 0.4257, 0.3004, 0.7709], ["O", 0.2475, 0.886, 0.8475], ["O", 0.1621, 0.3222, 0.958], ["O", 0.1632, 0.2257, 0.9043], ["Ta", 0.2971, 0.3676, 0.764], ["O", 0.1966, 0.8022, 0.7867], ["Ta", 0.5542, 0.9207, 0.7652], ["O", 0.9284, 0.5941, 0.7998], ["O", 0.2075, 0.8648, 0.6387], ["O", 0.3281, 0.8778, 0.9129], ["O", 0.6766, 0.8724, 0.6399]]}, "structure_after_r2scan": {"lattice_angstrom": [[9.567, 5.524, 0.0], [-9.567, 5.524, 0.0], [0.0, 0.0, 46.708]], "sites_fractional": [["Ga", 0.0029, 0.5061, 0.6014], ["Ga", 0.171, 0.8359, 0.5998], ["Ga", 0.0028, 0.0018, 0.6002], ["Ga", 0.1683, 0.3434, 0.6002], ["Ga", 0.3345, 0.6696, 0.6], ["Ga", 0.3329, 0.1692, 0.6012], ["Ga", 0.4996, 0.5025, 0.5993], ["Ga", 0.6689, 0.8387, 0.6008], ["Ga", 0.5021, 0.0047, 0.6007], ["Ga", 0.6637, 0.3336, 0.5995], ["Ga", 0.8287, 0.665, 0.6021], ["Ga", 0.8331, 0.1699, 0.6006], ["N", 0.1684, 0.6692, 0.5862], ["N", 0.3362, 0.005, 0.5865], ["N", 0.1684, 0.1739, 0.5878], ["N", 0.3369, 0.5061, 0.5859], ["N", 0.5024, 0.8383, 0.5871], ["N", 0.4975, 0.3347, 0.5863], ["N", 0.6681, 0.6719, 0.5873], ["N", 0.8374, 0.0041, 0.5872], ["N", 0.6667, 0.1689, 0.5864], ["N", 0.8326, 0.5008, 0.5877], ["N", 0.9989, 0.8304, 0.5877], ["N", 0.9978, 0.337, 0.5872], ["Ga", 0.1668, 0.6668, 0.5449], ["Ga", 0.3342, 0.0009, 0.5451], ["Ga", 0.1674, 0.1681, 0.5455], ["Ga", 0.334, 0.501, 0.5447], ["Ga", 0.5003, 0.8341, 0.5453], ["Ga", 0.4992, 0.333, 0.5449], ["Ga", 0.6674, 0.6678, 0.5454], ["Ga", 0.8339, 0.0007, 0.5453], ["Ga", 0.6665, 0.1667, 0.545], ["Ga", 0.8336, 0.5003, 0.5456], ["Ga", 0.9995, 0.8321, 0.5456], ["Ga", 0.9994, 0.3339, 0.5454], ["N", 0.0, 0.5, 0.5314], ["N", 0.1667, 0.8333, 0.5314], ["N", 0.0, 0.0, 0.5314], ["N", 0.1667, 0.3333, 0.5314], ["N", 0.3333, 0.6667, 0.5314], ["N", 0.3333, 0.1667, 0.5314], ["N", 0.5, 0.5, 0.5314], ["N", 0.6667, 0.8333, 0.5314], ["N", 0.5, 0.0, 0.5314], ["N", 0.6667, 0.3333, 0.5314], ["N", 0.8333, 0.6667, 0.5314], ["N", 0.8333, 0.1667, 0.5314], ["Ga", 0.0, 0.5, 0.4895], ["Ga", 0.1667, 0.8333, 0.4895], ["Ga", 0.0, 0.0, 0.4895], ["Ga", 0.1667, 0.3333, 0.4895], ["Ga", 0.3333, 0.6667, 0.4895], ["Ga", 0.3333, 0.1667, 0.4895], ["Ga", 0.5, 0.5, 0.4895], ["Ga", 0.6667, 0.8333, 0.4895], ["Ga", 0.5, 0.0, 0.4895], ["Ga", 0.6667, 0.3333, 0.4895], ["Ga", 0.8333, 0.6667, 0.4895], ["Ga", 0.8333, 0.1667, 0.4895], ["N", 0.1667, 0.6667, 0.4758], ["N", 0.3333, 1.0, 0.4758], ["N", 0.1667, 0.1667, 0.4758], ["N", 0.3333, 0.5, 0.4758], ["N", 0.5, 0.8333, 0.4758], ["N", 0.5, 0.3333, 0.4758], ["N", 0.6667, 0.6667, 0.4758], ["N", 0.8333, 1.0, 0.4758], ["N", 0.6667, 0.1667, 0.4758], ["N", 0.8333, 0.5, 0.4758], ["N", 0.0, 0.8333, 0.4758], ["N", 1.0, 0.3333, 0.4758], ["Ga", 0.1667, 0.6667, 0.4339], ["Ga", 0.3333, 1.0, 0.4339], ["Ga", 0.1667, 0.1667, 0.4339], ["Ga", 0.3333, 0.5, 0.4339], ["Ga", 0.5, 0.8333, 0.4339], ["Ga", 0.5, 0.3333, 0.4339], ["Ga", 0.6667, 0.6667, 0.4339], ["Ga", 0.8333, 1.0, 0.4339], ["Ga", 0.6667, 0.1667, 0.4339], ["Ga", 0.8333, 0.5, 0.4339], ["Ga", 0.0, 0.8333, 0.4339], ["Ga", 1.0, 0.3333, 0.4339], ["N", 0.0, 0.5, 0.4202], ["N", 0.1667, 0.8333, 0.4202], ["N", 0.0, 0.0, 0.4202], ["N", 0.1667, 0.3333, 0.4202], ["N", 0.3333, 0.6667, 0.4202], ["N", 0.3333, 0.1667, 0.4202], ["N", 0.5, 0.5, 0.4202], ["N", 0.6667, 0.8333, 0.4202], ["N", 0.5, 0.0, 0.4202], ["N", 0.6667, 0.3333, 0.4202], ["N", 0.8333, 0.6667, 0.4202], ["N", 0.8333, 0.1667, 0.4202], ["Ga", 0.0, 0.5, 0.3783], ["Ga", 0.1667, 0.8333, 0.3783], ["Ga", 0.0, 0.0, 0.3783], ["Ga", 0.1667, 0.3333, 0.3783], ["Ga", 0.3333, 0.6667, 0.3783], ["Ga", 0.3333, 0.1667, 0.3783], ["Ga", 0.5, 0.5, 0.3783], ["Ga", 0.6667, 0.8333, 0.3783], ["Ga", 0.5, 0.0, 0.3783], ["Ga", 0.6667, 0.3333, 0.3783], ["Ga", 0.8333, 0.6667, 0.3783], ["Ga", 0.8333, 0.1667, 0.3783], ["N", 0.1667, 0.6667, 0.3646], ["N", 0.3333, 1.0, 0.3646], ["N", 0.1667, 0.1667, 0.3646], ["N", 0.3333, 0.5, 0.3646], ["N", 0.5, 0.8333, 0.3646], ["N", 0.5, 0.3333, 0.3646], ["N", 0.6667, 0.6667, 0.3646], ["N", 0.8333, 1.0, 0.3646], ["N", 0.6667, 0.1667, 0.3646], ["N", 0.8333, 0.5, 0.3646], ["N", 0.0, 0.8333, 0.3646], ["N", 1.0, 0.3333, 0.3646], ["H", 0.3333, 1.0, 0.3427], ["H", 0.1667, 0.1667, 0.3427], ["H", 0.3333, 0.5, 0.3427], ["H", 0.5, 0.8333, 0.3427], ["H", 0.6667, 0.6667, 0.3427], ["H", 0.6667, 0.1667, 0.3427], ["H", 0.8333, 0.5, 0.3427], ["H", 0.0, 0.8333, 0.3427], ["H", 1.0, 0.3333, 0.3427], ["Ga", 0.0011, 0.4956, 0.0001], ["Ga", 0.1652, 0.8288, 0.0019], ["Ga", 0.9976, 0.9987, 0.0008], ["Ga", 0.1652, 0.3284, 0.9984], ["Ga", 0.3312, 0.6606, 0.0003], ["Ga", 0.3312, 0.1639, 0.9992], ["Ga", 0.4979, 0.4953, 0.0009], ["Ga", 0.664, 0.8297, 0.0001], ["Ga", 0.5014, 0.0, 0.998], ["Ga", 0.6703, 0.3329, 0.9998], ["Ga", 0.8331, 0.665, 0.0016], ["Ga", 0.8315, 0.1616, 0.0021], ["N", 0.1657, 0.6617, 0.0142], ["N", 0.3336, 0.9982, 0.0127], ["N", 0.1663, 0.1649, 0.0139], ["N", 0.3312, 0.4939, 0.0138], ["N", 0.4969, 0.8309, 0.0126], ["N", 0.5007, 0.3286, 0.0128], ["N", 0.6645, 0.6634, 0.0148], ["N", 0.8298, 0.9948, 0.0142], ["N", 0.6652, 0.1643, 0.014], ["N", 0.8368, 0.4997, 0.0139], ["N", 0.9996, 0.833, 0.014], ["N", 0.0005, 0.3289, 0.014], ["Ga", 0.1664, 0.6654, 0.0558], ["Ga", 0.3342, 0.0005, 0.055], ["Ga", 0.167, 0.1673, 0.0554], ["Ga", 0.3326, 0.4987, 0.0554], ["Ga", 0.4995, 0.8334, 0.0549], ["Ga", 0.5002, 0.3325, 0.0551], ["Ga", 0.6662, 0.6665, 0.0559], ["Ga", 0.8327, 0.999, 0.0558], ["Ga", 0.6659, 0.1662, 0.0555], ["Ga", 0.834, 0.4999, 0.0556], ["Ga", 0.9998, 0.8336, 0.0558], ["Ga", 0.0009, 0.333, 0.0555], ["N", 0.0, 0.5, 0.0693], ["N", 0.1667, 0.8333, 0.0693], ["N", 0.0, 0.0, 0.0693], ["N", 0.1667, 0.3333, 0.0693], ["N", 0.3333, 0.6667, 0.0693], ["N", 0.3333, 0.1667, 0.0693], ["N", 0.5, 0.5, 0.0693], ["N", 0.6667, 0.8333, 0.0693], ["N", 0.5, 0.0, 0.0693], ["N", 0.6667, 0.3333, 0.0693], ["N", 0.8333, 0.6667, 0.0693], ["N", 0.8333, 0.1667, 0.0693], ["Ga", 0.0, 0.5, 0.1112], ["Ga", 0.1667, 0.8333, 0.1112], ["Ga", 0.0, 0.0, 0.1112], ["Ga", 0.1667, 0.3333, 0.1112], ["Ga", 0.3333, 0.6667, 0.1112], ["Ga", 0.3333, 0.1667, 0.1112], ["Ga", 0.5, 0.5, 0.1112], ["Ga", 0.6667, 0.8333, 0.1112], ["Ga", 0.5, 0.0, 0.1112], ["Ga", 0.6667, 0.3333, 0.1112], ["Ga", 0.8333, 0.6667, 0.1112], ["Ga", 0.8333, 0.1667, 0.1112], ["N", 0.1667, 0.6667, 0.1249], ["N", 0.3333, 1.0, 0.1249], ["N", 0.1667, 0.1667, 0.1249], ["N", 0.3333, 0.5, 0.1249], ["N", 0.5, 0.8333, 0.1249], ["N", 0.5, 0.3333, 0.1249], ["N", 0.6667, 0.6667, 0.1249], ["N", 0.8333, 1.0, 0.1249], ["N", 0.6667, 0.1667, 0.1249], ["N", 0.8333, 0.5, 0.1249], ["N", 0.0, 0.8333, 0.1249], ["N", 1.0, 0.3333, 0.1249], ["Ga", 0.1667, 0.6667, 0.1668], ["Ga", 0.3333, 1.0, 0.1668], ["Ga", 0.1667, 0.1667, 0.1668], ["Ga", 0.3333, 0.5, 0.1668], ["Ga", 0.5, 0.8333, 0.1668], ["Ga", 0.5, 0.3333, 0.1668], ["Ga", 0.6667, 0.6667, 0.1668], ["Ga", 0.8333, 1.0, 0.1668], ["Ga", 0.6667, 0.1667, 0.1668], ["Ga", 0.8333, 0.5, 0.1668], ["Ga", 0.0, 0.8333, 0.1668], ["Ga", 1.0, 0.3333, 0.1668], ["N", 0.0, 0.5, 0.1805], ["N", 0.1667, 0.8333, 0.1805], ["N", 0.0, 0.0, 0.1805], ["N", 0.1667, 0.3333, 0.1805], ["N", 0.3333, 0.6667, 0.1805], ["N", 0.3333, 0.1667, 0.1805], ["N", 0.5, 0.5, 0.1805], ["N", 0.6667, 0.8333, 0.1805], ["N", 0.5, 0.0, 0.1805], ["N", 0.6667, 0.3333, 0.1805], ["N", 0.8333, 0.6667, 0.1805], ["N", 0.8333, 0.1667, 0.1805], ["Ga", 0.0, 0.5, 0.2224], ["Ga", 0.1667, 0.8333, 0.2224], ["Ga", 0.0, 0.0, 0.2224], ["Ga", 0.1667, 0.3333, 0.2224], ["Ga", 0.3333, 0.6667, 0.2224], ["Ga", 0.3333, 0.1667, 0.2224], ["Ga", 0.5, 0.5, 0.2224], ["Ga", 0.6667, 0.8333, 0.2224], ["Ga", 0.5, 0.0, 0.2224], ["Ga", 0.6667, 0.3333, 0.2224], ["Ga", 0.8333, 0.6667, 0.2224], ["Ga", 0.8333, 0.1667, 0.2224], ["N", 0.1667, 0.6667, 0.2361], ["N", 0.3333, 1.0, 0.2361], ["N", 0.1667, 0.1667, 0.2361], ["N", 0.3333, 0.5, 0.2361], ["N", 0.5, 0.8333, 0.2361], ["N", 0.5, 0.3333, 0.2361], ["N", 0.6667, 0.6667, 0.2361], ["N", 0.8333, 1.0, 0.2361], ["N", 0.6667, 0.1667, 0.2361], ["N", 0.8333, 0.5, 0.2361], ["N", 0.0, 0.8333, 0.2361], ["N", 1.0, 0.3333, 0.2361], ["H", 0.3333, 1.0, 0.258], ["H", 0.1667, 0.1667, 0.258], ["H", 0.3333, 0.5, 0.258], ["H", 0.5, 0.8333, 0.258], ["H", 0.6667, 0.6667, 0.258], ["H", 0.6667, 0.1667, 0.258], ["H", 0.8333, 0.5, 0.258], ["H", 0.0, 0.8333, 0.258], ["H", 1.0, 0.3333, 0.258], ["Ta", 0.2546, 0.6699, 0.7769], ["O", 0.7987, 0.6279, 0.6416], ["O", 0.8893, 0.2481, 0.7248], ["O", 0.1083, 0.0714, 0.6952], ["O", 0.1309, 0.3416, 0.8565], ["Ta", 0.8135, 0.3449, 0.7073], ["Ta", 0.6611, 0.6562, 0.9447], ["O", 0.6946, 0.2095, 0.9102], ["O", 0.4847, 0.0842, 0.8803], ["O", 0.3248, 0.5628, 0.6911], ["O", 0.8128, 0.6637, 0.9625], ["O", 0.6937, 0.3304, 0.79], ["Ta", 0.3011, 0.3659, 0.8786], ["O", 0.9863, 0.3385, 0.9124], ["O", 0.3644, 0.7477, 0.7423], ["O", 0.4956, 0.0595, 0.7666], ["Ta", 0.01, 0.16, 0.71], ["O", 0.7108, 0.4331, 0.8737], ["O", 0.7316, 0.0378, 0.7795], ["O", 0.8031, 0.4326, 0.7407], ["O", 0.0811, 0.5396, 0.7602], ["O", 0.6223, 0.8401, 0.7363], ["O", 0.3353, 0.6995, 0.6389], ["O", 0.0024, 0.4586, 0.9605], ["O", 0.1565, 0.0633, 0.8577], ["Ta", 0.14, 0.9702, 0.6659], ["O", 0.1873, 0.6158, 0.8209], ["O", 0.6583, 0.8085, 0.9609], ["O", 0.7165, 0.347, 0.9614], ["O", 0.935, 0.3059, 0.7915], ["O", 0.1803, 0.4152, 0.6359], ["Ta", 0.5213, 0.0064, 0.9189], ["Ta", 0.338, 0.0799, 0.8518], ["Ta", 0.692, 0.0088, 0.6639], ["O", 0.2992, 0.6164, 0.9619], ["Ta", 0.6656, 0.249, 0.8683], ["O", 0.5524, 0.1939, 0.8335], ["Ta", 0.827, 0.6323, 0.8808], ["O", 0.4608, 0.7988, 0.7936], ["O", 0.1443, 0.2371, 0.7882], ["Ga", 0.9677, 0.2426, 0.8785], ["O", 0.3373, 0.0049, 0.6828], ["Ga", 0.942, 0.613, 0.6658], ["O", 0.6759, 0.6239, 0.9056], ["O", 0.19, 0.2926, 0.7328], ["Ga", 0.2372, 0.4867, 0.8284], ["O", 0.3063, 0.1636, 0.9598], ["O", 0.9142, 0.0599, 0.8747], ["Ta", 0.9646, 0.9661, 0.8482], ["Ta", 0.8919, 0.4418, 0.777], ["Ta", 0.4935, 0.1844, 0.6651], ["O", 0.134, 0.9638, 0.9177], ["Ta", 0.1411, 0.7885, 0.9248], ["O", 0.6545, 0.182, 0.6877], ["Ta", 0.9402, 0.1393, 0.7835], ["O", 0.3225, 0.4919, 0.9088], ["O", 0.7751, 0.4901, 0.6853], ["O", 0.6075, 0.6412, 0.6929], ["O", 0.2863, 0.5041, 0.7886], ["Ta", 0.8365, 0.3038, 0.9417], ["O", 0.1469, 0.6191, 0.916], ["Ta", 0.185, 0.4897, 0.935], ["O", 0.5123, 0.5032, 0.9614], ["Ta", 0.0929, 0.7428, 0.8246], ["O", 0.5103, 0.5049, 0.6383], ["Ta", 0.1563, 0.4959, 0.6687], ["O", 0.1437, 0.7953, 0.9634], ["O", 0.9114, 0.029, 0.8159], ["O", 0.5026, 0.3353, 0.6855], ["O", 0.4354, 0.5377, 0.7428], ["O", 0.3306, 0.148, 0.6412], ["O", 0.5937, 0.9051, 0.9096], ["O", 0.9736, 0.643, 0.8567], ["O", 0.8257, 0.1612, 0.9622], ["O", 0.8055, 0.1573, 0.6396], ["O", 0.5087, 0.8619, 0.6859], ["O", 0.5133, 0.0161, 0.6418], ["O", 0.5152, 0.0181, 0.9591], ["O", 0.3829, 0.4918, 0.8477], ["O", 0.8328, 0.7855, 0.862], ["O", 0.6212, 0.3122, 0.6383], ["O", 0.0824, 0.3114, 0.6845], ["O", 0.0181, 0.7932, 0.6792], ["Ta", 0.1499, 0.1191, 0.9378], ["O", 0.9557, 0.071, 0.748], ["O", 0.9989, 0.0204, 0.9617], ["Ta", 0.627, 0.5193, 0.6678], ["O", 0.3958, 0.2655, 0.8734], ["O", 0.9833, 0.4668, 0.69], ["O", 0.3295, 0.1106, 0.8124], ["O", 0.9452, 0.6857, 0.9116], ["O", 0.8254, 0.2517, 0.8583], ["Ta", 0.3405, 0.8327, 0.6653], ["Ta", 0.5037, 0.1994, 0.7905], ["O", 0.0339, 0.9924, 0.6383], ["O", 0.0253, 0.5444, 0.6404], ["O", 0.8337, 0.0365, 0.6897], ["Ta", 0.4792, 0.676, 0.7158], ["O", 0.0203, 0.8591, 0.8208], ["O", 0.1968, 0.6942, 0.6849], ["O", 0.4301, 0.2995, 0.7707], ["O", 0.25, 0.8839, 0.8486], ["O", 0.1614, 0.321, 0.9582], ["O", 0.1561, 0.2231, 0.9042], ["Ta", 0.2989, 0.3633, 0.7641], ["O", 0.2006, 0.7976, 0.7875], ["Ta", 0.5569, 0.9177, 0.7646], ["O", 0.9346, 0.5886, 0.8004], ["O", 0.2082, 0.8621, 0.6387], ["O", 0.3262, 0.8849, 0.9133], ["O", 0.6769, 0.8697, 0.64]]}, "definitions": "The barrier for holes is the channel's valence edge less the insulator's, and that for electrons is the insulator's conduction edge less the channel's. By our own rule, the glass's valence edge passes over one filled level for every 20 anions, which in oxides usually puts it 0.2 to 0.7 eV under the highest, and with nitrogen can put it further. Its conduction edge passes over up to as many empty levels that are spread over fewer than ten atoms.", "run_times": ["r²SCAN and HSE06 on the channel's crystal (4 atoms): 11 s on 16 vCPUs (Intel Xeon).", "melt, quench and vibrations of the glass with PET-MAD, 6 runs (102 atoms): 1,835 to 2,426 s each on 4 vCPUs (AMD EPYC).", "r²SCAN relaxation of the glass in the DFT code, 6 runs (102 atoms): 229 to 603 s each on 16 vCPUs (AMD EPYC).", "levels of the glass in the DFT code, once with HSE06 and twice with dielectric-dependent PBE0, 6 runs (102 atoms): 253 to 460 s each on 16 vCPUs (AMD EPYC, Intel Xeon).", "melt and quench of the insulator on the channel with PET-MAD, 10 runs (279 atoms): 1,104 to 1,583 s each on 16 vCPUs (AMD EPYC).", "r²SCAN relaxation of the stack in the DFT code, 10 runs (369 atoms): 309 to 1,101 s each on 16 vCPUs (AMD EPYC, Intel Xeon)."]}